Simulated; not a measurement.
{"formula": "MgNi6Si6", "space_group": "P6/mmm", "property": "phonon spectrum", "method": {"name": "harmonic phonons by finite displacements in r²SCAN", "program": "Our DFT code for the forces and phonopy 4.13 for the interpolation, with our own scripts for the force constants and sums", "known_error": "In our tests of r²SCAN, 11 of 136 crystals with a measured structure had an imaginary mode, and in 7 crystals whose lowest mode was at 20i to 73i cm⁻¹, VASP's lay within 9 cm⁻¹ of it."}, "notes": ["The force constants are from frozen waves at 8 distinct wavevectors, on a superlattice that is at least 15 Å across.", "The electrons are smeared by 0.15 eV, which weakens any anomaly that comes from the Fermi surface.", "The zone's boundary is listed only where a wave doubles the cell.", "In a metal an imaginary mode can depend on the functional: in our test on a compound without moments, one of about 70i cm⁻¹ in r²SCAN was a real 75 in PBEsol.", "The k-points can move a metal's low modes far: in our tests a denser mesh raised one by half in one metal, and made a large imaginary one real in another.", "The dispersion's lines are in the reciprocal axes of the conventional cell, and run from Γ up to the wave that doubles the primitive cell. A point with * is interpolated, which is least sure for the lowest branches, and can make a real mode imaginary.", "A negative frequency is an imaginary one."], "caution": "Some of these results are doubtful; see the notes after them.", "structure": {"cell": {"a": 4.856, "c": 7.593}, "sites": [["Mg", "1a", 0, 0, 0], ["Ni", "6i", 0.5, 0, 0.2505], ["Si", "2c", "1/3", "2/3", 0], ["Si", "2d", "1/3", "2/3", 0.5], ["Si", "2e", 0, 0, 0.3462]], "relaxed_in": "r²SCAN", "starting_structure": "a calculated one from the Materials Project"}, "values": {"has_imaginary_modes": true, "most_imaginary_frequency_cm-1": -100, "most_imaginary_at": "Γ", "highest_frequency_cm-1": 509, "optical_frequencies_at_gamma_cm-1": [-100, -56, 105, 105, 115, 115, 123, 123, 140, 140, 149, 192, 192, 203, 203, 215, 215, 227, 273, 273, 295, 295, 295, 295, 307, 307, 327, 327, 328, 352, 391, 400, 400, 425, 447, 492], "frequencies_at_zone_boundary_cm-1": {"A": [-94, -72, 66, 66, 89, 89, 105, 105, 125, 125, 148, 148, 158, 169, 195, 195, 199, 199, 214, 214, 233, 270, 270, 278, 288, 288, 303, 303, 306, 306, 326, 326, 348, 349, 408, 416, 432, 434, 509], "L": [-44, -43, 65, 106, 123, 124, 138, 145, 148, 158, 166, 183, 188, 189, 191, 193, 196, 203, 216, 223, 230, 240, 258, 260, 268, 273, 275, 285, 290, 295, 320, 336, 337, 341, 406, 410, 413, 415, 505], "M": [-34, -24, 55, 100, 103, 105, 133, 139, 150, 151, 166, 166, 180, 187, 189, 191, 195, 197, 197, 202, 238, 245, 254, 254, 274, 277, 287, 288, 291, 316, 319, 340, 355, 360, 393, 395, 418, 430, 489]}, "dispersion_cm-1": {"(ζ, 0, 0)": {"ζ = 0": [-100, -56, 0, 0, 0, 105, 105, 115, 115, 123, 123, 140, 140, 149, 192, 192, 203, 203, 215, 215, 227, 273, 273, 295, 295, 295, 295, 307, 307, 327, 327, 328, 352, 391, 400, 400, 425, 447, 492], "ζ = 1/4": [-75, -47, 66, 69, 95, 105, 108, 113, 130, 130, 142, 151, 155, 178, 193, 195, 197, 198, 205, 206, 232, 268, 268, 275, 275, 277, 288, 301, 312, 322, 327, 334, 353, 384, 392, 398, 422, 438, 492], "ζ = 1/2": [-34, -24, 55, 100, 103, 105, 133, 139, 150, 151, 166, 166, 180, 187, 189, 191, 195, 197, 197, 202, 238, 245, 254, 254, 274, 277, 287, 288, 291, 316, 319, 340, 355, 360, 393, 395, 418, 430, 489]}, "(ζ, ζ, 0)": {"ζ = 0": [-100, -56, 0, 0, 0, 105, 105, 115, 115, 123, 123, 140, 140, 149, 192, 192, 203, 203, 215, 215, 227, 273, 273, 295, 295, 295, 295, 307, 307, 327, 327, 328, 352, 391, 400, 400, 425, 447, 492], "ζ = 1/3*": [94, 94, 94, 99, 99, 101, 106, 106, 135, 135, 136, 168, 184, 184, 188, 188, 203, 203, 204, 207, 217, 234, 263, 263, 267, 282, 297, 303, 303, 318, 318, 339, 339, 354, 393, 393, 425, 425, 490], "ζ = 1/2": [-34, -24, 55, 100, 103, 105, 133, 139, 150, 151, 166, 166, 180, 187, 189, 191, 195, 197, 197, 202, 238, 245, 254, 254, 274, 277, 287, 288, 291, 316, 319, 340, 355, 360, 393, 395, 418, 430, 489]}, "(0, 0, ζ)": {"ζ = 0": [-100, -56, 0, 0, 0, 105, 105, 115, 115, 123, 123, 140, 140, 149, 192, 192, 203, 203, 215, 215, 227, 273, 273, 295, 295, 295, 295, 307, 307, 327, 327, 328, 352, 391, 400, 400, 425, 447, 492], "ζ = 1/4*": [-98, -64, 39, 39, 92, 105, 105, 109, 109, 120, 120, 145, 145, 179, 193, 193, 201, 201, 212, 214, 214, 271, 271, 290, 290, 301, 301, 307, 307, 325, 327, 327, 333, 371, 403, 417, 421, 444, 502], "ζ = 1/2": [-94, -72, 66, 66, 89, 89, 105, 105, 125, 125, 148, 148, 158, 169, 195, 195, 199, 199, 214, 214, 233, 270, 270, 278, 288, 288, 303, 303, 306, 306, 326, 326, 348, 349, 408, 416, 432, 434, 509]}}, "density_of_states": {"bin_width_cm-1": 40, "percent_of_modes": [1, 3, 11, 10, 17, 9, 12, 11, 10, 3, 8, 0, 3], "percent_imaginary": 3.7}, "mean_frequency_cm-1": null, "zero_point_energy_meV_per_atom": null, "vibrational_entropy_J_per_K_mol_atoms": null, "isochoric_heat_capacity_J_per_K_mol_atoms": null}, "ground_state": {"method": "r²SCAN", "program": "our DFT code", "energy_above_hull_meV_per_atom": 65, "magnetic_order": "none"}, "notes_on_the_results": {"notes": ["The imaginary modes weren't calculated again with more k-points, although too few can make one where the bands are steep.", "There are imaginary modes at 6 of the 8 wavevectors that were calculated. The lowest calculated mode is 100i cm⁻¹ at Γ. It has 100% of its kinetic energy on Ni, and moves the atoms mostly perpendicular to c. Ni moves furthest. So the crystal, as calculated, would distort at 0 K, unless zero-point motion prevents it. Heat can make such a structure stable, which harmonic phonons can't show.", "The sums over the modes don't count as values, since they need every mode to be real. With every imaginary mode, which is 3.7% of all, taken as a real one of the same size, the sums over the zone give a mean frequency of 234 cm⁻¹, a zero-point energy of 43.6 meV per atom, and at 298 K an entropy of 27.0 and a heat capacity of 22.1 J/(K·mol of atoms). The lowest gap in the spectrum runs from 447 to 489 cm⁻¹."]}, "run_times": {"this_property": ["Our DFT code, r²SCAN single point (13 atoms, 1,152 k-points): 32 s on 4 vCPUs (Intel Xeon).", "Our DFT code, r²SCAN single point, 52 runs: from 38 s (13 atoms, 1,152 k-points) to 11 min (52 atoms, 288 k-points) on 16 vCPUs, summing to 3.3 h.", "phonopy, phonon spectrum and thermal properties from given force constants (13 atoms): 2 s on 4 vCPUs (Intel Xeon).", "phonopy, phonon density of states from given force constants (13 atoms): 2 s on 4 vCPUs (Intel Xeon).", "phonopy, phonon dispersion from given force constants (13 atoms): 1 s on 4 vCPUs (Intel Xeon).", "Together these used 53 vCPU-hours."]}}